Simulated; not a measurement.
{"compound": "In(C4H10NO)(Me)2", "formula": "C6H16InNO", "g_per_mol": 233.0, "ligands_with_charges_guessed_from_their_bond_lengths": {"C4H10NO": "CNCCC[O-], bound by 1 N and 1 O in the start", "Me": "[CH3-], bound by 1 C in the start"}, "crystal": "This packing is hypothetical. The start is the measured structure of Ga(C4H10NO)(Me)2 (at 153 K, Willner et al., 2008, doi:10.1039/b811792f; COD 7004762), with its Ga replaced by In. A real crystal of the compound, if there is one, may pack or join in another way, which would probably make it less volatile. As it's used here, it's in P2_1 and is made of molecules, with 2 C6H16InNO in a primitive cell.", "method": "Plane-wave PAW DFT in VASP 6.6.1, at 520 eV, without spin–orbit coupling. rev-vdW-DF2 relaxed the crystal, with its cell and in its starting symmetry unless a mode at Γ proved clearly unstable, and the free molecule. r²SCAN-D4, r²SCAN+rVV10 and, in all but the dearest crystals, PBE0-D4 are single points on those structures. The compound is taken to stay this crystal and to evaporate whole: melting, other crystal forms, the loss of a ligand and decomposition weren't calculated, so a value doesn't show that it can be sublimed. Each molecule is in a cube that keeps it over 9 Å from its images, with a dipole correction. The crystal's k-mesh is 2×2×2 for its energies, in a primitive cell of 7.2×7.6×8.4 Å. PBE0's exact exchange is cut off at 7 Å in both phases. No larger or smaller molecule was tried in the vapour. Every method shares rev-vdW-DF2's harmonic vibrations. The crystal has no thermal expansion or disorder, which overstates the entropy of sublimation and the pressure. The gas is ideal, with one conformer and any mirror image. Above its melting point the real pressure is the liquid's, which is lower. The vibrations come from finite differences, of 0.007 Å in the gas and 0.015 Å in the crystal, in a cell of 200 atoms at one k-point, with Phonopy and no dipole–dipole correction. Imaginary modes count as real, and none as under 8 cm⁻¹. By our own approximation, each group that can turn has a weak further spring, so that its entropy tends to a free rotor's and doesn't grow without limit.", "known_errors": ["In a check against measurements, rev-vdW-DF2 met our marks for enthalpies and temperatures, but missed our mark for changes between like compounds. They're mostly halides, carbonyls, cyclopentadienyls and β-diketonates, with no amide or alkoxide. Some vibrations, single points and gases' shapes were redone after its first scores.", "On 69 measured crystals the enthalpy's mean error was 13% in rev-vdW-DF2, 13% in r²SCAN-D4, 19% in r²SCAN+rVV10 and 11% in PBE0-D4, with biases of +8%, +3%, +17% and +3%. Part of that is the measurements', as two of one compound differ by 13% on average, in the 39 that have several. In rev-vdW-DF2 the change between 92 like pairs was off by 14 kJ/mol (81% of its mean size), with the right sign in 40 of the 53 changes of 10 kJ/mol or more.", "On 29, the kelvins at which a measured pressure is reached were off by 8%, 12%, 8% and 12%, in that order of methods, and the pressures by a mean 1.0, 1.6, 1.0 and 1.7 powers of ten. For the 16 metal-organics, hypothetical packings included, log10 of the calculated pressure over the measured one averaged +1.2, +1.9, +0.1 and +2.4, and 9 M(acac)3's entropies of sublimation were 12 to 20% too high, which r²SCAN+rVV10's high enthalpies offset.", "Hypothetical packings were off by 24% in 25 enthalpies and 15% in 6 temperatures, in rev-vdW-DF2. The worst temperature, ZrBr4's, was off by -44%.", "A second DFT program, our DFT code, repeated 44 early crystals' static energies on the same structures. It differed by a mean 1.5% in r²SCAN+rVV10, but was always lower in rev-vdW-DF2: by 4 to 7% for compounds with carbon, and by up to 18% for halides.", "In small crystals, 680 eV (six tested) or finer grids (five) moved the static energies by 0.6% at most. Another 3 Å on the least vacuum and the mesh's least repeat (eleven) moved them by up to 0.3%, or 2% in SbI3. A larger cell for the vibrations moved six crystals' entropies by up to 1.6%, and their lowest optical modes by up to 7%, but in 39 whose first cell had forces of over 0.04 eV/Å it moved the entropy by up to 6%, and in 17 of those a low mode by 10 to 58%. ", "For a random 30 early molecules of over 35 atoms, a longer search of the gas's shapes, from another seed, gained at most 0.6 kJ/mol (0.3% of the static energy). "], "spin": {"net_unpaired_electrons": "0", "about": "No other spin of the crystal's own molecule was calculated."}, "sublimation": [{"change": "In(C4H10NO)(Me)2, crystal → In(C4H10NO)(Me)2, gas", "static_energy_kJ_per_mol": {"rev-vdW-DF2": 122.8, "r²SCAN-D4": 118.4, "r²SCAN+rVV10": 127.7, "PBE0-D4": 117.9, "range": "9.8 kJ/mol, 8% of their mean size"}, "enthalpy_at_298_K_kJ_per_mol": {"rev-vdW-DF2": 116.9, "r²SCAN-D4": 112.5, "r²SCAN+rVV10": 121.8, "PBE0-D4": 112.0, "range": "9.8 kJ/mol, 8% of their mean size"}, "entropy_at_298_K_and_1_bar_J_per_mol_K": 224, "zero_point_change_kJ_per_mol": -4.8}], "vapour_pressure_over_the_crystal": {"°C": [25, 100, 150, 200], "log10_Pa": {"r²SCAN-D4": [-3.0, 0.9, 2.8, 4.2], "r²SCAN+rVV10": [-4.6, -0.4, 1.6, 3.2], "PBE0-D4": [-2.9, 1.0, 2.8, 4.3]}, "K_at_which_it_is_133_Pa_(1_Torr)": {"rev-vdW-DF2": 420, "r²SCAN-D4": 404, "r²SCAN+rVV10": 438, "PBE0-D4": 402, "range": "36 K, 9% of their mean size"}}, "parts_of_the_first_static_energy_kJ_per_mol": {"parting_the_rigid_molecules_in_rev-vdW-DF2": 133.8, "their_relaxing_in_the_gas_in_rev-vdW-DF2": -11.0, "the_D4_term_of_r²SCAN-D4": 43.9, "the_D4_term_of_PBE0-D4": 76.9}, "in_rev-vdW-DF2": {"mean_bonds_Å": {"relaxed_crystal": {"In–O": 2.124, "In–C": 2.18, "In–N": 2.292}, "gas": {"In–O": 2.077, "In–C": 2.173, "In–N": 2.403}}, "crystal": {"density_g_per_cm3": 1.709, "short_contacts_between_molecules_Å": {"O···H": 1.72, "O···N": 2.77, "C···H": 2.58, "In···C": 4.18}, "lowest_optical_modes_at_Γ_cm-1": "38 49 53 56 65 65 80 86 90 100 101 111", "space_group": "P2_1", "hall_symbol": "P 2yb", "cell_Å_and_degrees": [7.613, 7.245, 8.402, 90.0, 102.324, 90.0], "fractional_sites": "In 0.4186 0.2578 0.2016; O 0.3762 0.1104 0.4086; N 0.3536 0.5244 0.3240; C 0.2141 0.1531 0.4582; C 0.2037 0.3523 0.5171; C 0.3403 0.6869 0.2160; C 0.1858 0.4997 0.3846; C 0.1810 0.2235 0.0054; C 0.7061 0.2525 0.2110; H 0.0950 0.1262 0.3580; H 0.2009 0.0593 0.5597; H 0.3236 0.3819 0.6137; H 0.0858 0.3644 0.5739; H 0.3230 0.8155 0.2822; H 0.2256 0.6705 0.1124; H 0.4640 0.6990 0.1684; H 0.1492 0.6339 0.4320; H 0.0758 0.4636 0.2803; H 0.2161 0.2007 0.8866; H 0.0947 0.3467 0.9965; H 0.1040 0.1038 0.0339; H 0.7466 0.1171 0.1716; H 0.7779 0.2774 0.3371; H 0.7440 0.3597 0.1319; H 0.4585 0.5497 0.4266"}, "gas": {"In(C4H10NO)(Me)2": {"search": "The learned potential OrbMol-v2 relaxed 16 shaken starts, with any groups turned, and no other isomer tried. DFT relaxed the shape that it has in the crystal's start, and the potential's lowest. They ended within 0.3 kJ/mol.", "ligand_atoms_at_bonding_distance": "In has 2 C and 1 N and 1 O", "dipole_D": 4.51, "symmetry_within_0.3_Å": {"symmetry_number": 1, "is_chiral": true}, "lowest_modes_cm-1": "29 37 65 75 96 108 118 142 169 194 217 279", "structure_Å": "In -0.547 0.457 -0.341; O -1.057 -1.465 0.259; N 1.709 -0.333 -0.088; C -0.534 -1.911 1.482; C 0.977 -2.185 1.439; C 2.743 0.676 -0.362; C 1.859 -0.951 1.254; C -0.620 1.876 1.309; C -0.761 0.565 -2.495; H -0.726 -1.192 2.317; H -1.042 -2.855 1.770; H 1.183 -2.910 0.629; H 1.281 -2.670 2.384; H 3.764 0.269 -0.243; H 2.622 1.515 0.339; H 2.625 1.059 -1.385; H 2.923 -1.216 1.415; H 1.601 -0.180 2.002; H -1.350 2.671 1.105; H 0.363 2.345 1.464; H -0.912 1.356 2.232; H -1.699 1.064 -2.772; H -0.772 -0.458 -2.895; H 0.071 1.123 -2.948; H 1.760 -1.080 -0.789"}}}, "doubts": ["In is larger than Ga, and has few and small ligands here, so the real compound may well form bridges, and be far less volatile."], "run_times": ["r²SCAN single point on a molecule, to choose its spin, in VASP (25 atoms): 51 s on 16 vCPUs (AMD EPYC).", "rev-vdW-DF2 relaxation of a crystal and its cell in VASP (50 atoms): 168 s on 16 vCPUs (AMD EPYC).", "rev-vdW-DF2 force constants of a crystal by finite differences in VASP, 3 runs (200 atoms): 4,243 to 6,520 s each on 16 vCPUs (AMD EPYC).", "phonons and free energies from the force constants, in Phonopy (50 atoms): 3 s on 4 vCPUs (AMD EPYC).", "single points on a crystal, up to r²SCAN+rVV10, in VASP (50 atoms): 131 s on 16 vCPUs (AMD EPYC).", "single points on a crystal, up to PBE0, in VASP (50 atoms): 342 s on 16 vCPUs (AMD EPYC).", "rev-vdW-DF2 single point on a molecule in its crystal's shape, in VASP (25 atoms): 92 s on 16 vCPUs (AMD EPYC).", "a search of a molecule's shapes, with the learned potential OrbMol-v2 (25 atoms): 28 s on 8 vCPUs (AMD EPYC).", "rev-vdW-DF2 relaxation of a molecule in VASP, 2 runs (25 atoms): 472 to 515 s each on 16 vCPUs (AMD EPYC).", "rev-vdW-DF2 force constants of a molecule by finite differences in VASP, 3 runs (25 atoms): 2,057 to 2,202 s each on 16 vCPUs (AMD EPYC).", "single points on a molecule, up to r²SCAN+rVV10, in VASP (25 atoms): 277 s on 16 vCPUs (AMD EPYC).", "single points on a molecule, up to PBE0, in VASP (25 atoms): 113 s on 16 vCPUs (AMD EPYC)."]}